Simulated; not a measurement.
{"formula": "SmCrO4", "space_group": "I4_122", "property": "phonon spectrum", "method": {"name": "harmonic phonons by finite displacements in r²SCAN+U", "program": "Our DFT code for the forces and phonopy 4.13 for the dynamical matrices, with our own scripts for the force constants, their interpolation and the sums", "known_error": "In our tests of r²SCAN on magnetic insulators, mostly with a U, the highest optical frequency at Γ, without any longitudinal shift, was typically 1% from the measured one and at worst 35% (17 crystals), and the entropy, which lacks the spins' part, up to 22% too low (4). Those tests had phonopy's usual interpolation, and not this one, which hasn't been tested against measurement. It's least sure for the softest sound waves, which it can make too stiff or too soft, and so for the displacements, above all in layers, chains or molecules."}, "notes": ["The force constants are from frozen waves at 4 distinct wavevectors, on a superlattice that is at least 12 Å across.", "The LO–TO splitting is from Born charges and ε∞ found by perturbation theory in our DFT code with PBEsol+U, on the crystal as relaxed in PBEsol+U, with a U of 2.8 eV on Cr, so the longitudinal modes and the highest frequency are less sure than the rest.", "The optical frequencies at Γ are without the shift of the longitudinal modes.", "The sums over the modes are given whether or not the crystal survives to each temperature, and leave out anharmonicity, thermal expansion and the spins' part.", "The sums also lack the part of the 4f electrons that are held in the core.", "An instability between the calculated wavevectors could be missed, as could a weak one to a uniform strain.", "The Debye temperature is that of a Debye spectrum with the same mean frequency, and can lie far from the usual one, which rests on the sound waves.", "Wavevectors q are in the reciprocal axes of the conventional cell.", "Our tests of these vibrations against measurement had no crystal with a partly filled 4f shell in the core.", "The remaining notes are on the crystal's structure and ground state.", "Sm is calculated as trivalent, with its 4f electrons held in the core, so their moment and levels are left out. Its PAW file is pslibrary's, regenerated with an added f projector that was set by agreement with VASP.", "Sm's empty 4f level may really lie below the conduction band, and narrow the gap.", "r²SCAN+U can choose the wrong magnetic order, or give one to a crystal that really has none.", "With a U, an order of the d orbitals can distort a crystal far more than it really does."], "caution": "Some of these results are doubtful; see the notes after them.", "values": {"has_imaginary_modes": false, "highest_frequency_cm-1": 933, "optical_frequencies_at_gamma_cm-1": [83, 112, 112, 128, 154, 154, 168, 172, 172, 215, 246, 246, 251, 252, 279, 279, 295, 295, 316, 372, 378, 378, 412, 437, 438, 747, 747, 784, 795, 809, 844, 844, 888], "highest_longitudinal_frequency_at_gamma_cm-1": 891, "frequencies_at_zone_boundary_cm-1": {"q = (0, 0, 1)": [41, 44, 100, 100, 116, 136, 157, 159, 168, 168, 174, 174, 235, 235, 259, 259, 265, 275, 275, 276, 286, 310, 359, 371, 397, 397, 431, 431, 716, 786, 813, 813, 818, 871, 875, 875], "q = (1/2, 0, 1/2)": [65, 98, 108, 117, 117, 133, 138, 157, 171, 176, 182, 184, 226, 245, 249, 255, 270, 276, 288, 294, 315, 323, 345, 354, 380, 394, 427, 467, 742, 764, 790, 798, 828, 830, 866, 932], "q = (1/2, 1/2, 0)": [81, 83, 111, 112, 130, 138, 143, 146, 158, 160, 175, 177, 225, 227, 242, 255, 265, 265, 285, 296, 323, 338, 342, 342, 404, 419, 430, 430, 749, 799, 802, 808, 815, 848, 851, 907]}, "dispersion_cm-1": {"(ζ, 0, 0)": {"ζ = 0": [0, 0, 0, 83, 112, 113, 128, 154, 155, 168, 172, 208, 215, 246, 246, 251, 252, 279, 292, 295, 299, 316, 372, 378, 380, 412, 437, 438, 747, 784, 795, 801, 809, 844, 883, 888], "ζ = 1/2*": [36, 65, 106, 118, 122, 126, 131, 148, 162, 166, 170, 189, 223, 238, 247, 250, 262, 267, 281, 295, 303, 336, 338, 372, 392, 421, 425, 437, 742, 793, 794, 810, 818, 849, 860, 901], "ζ = 1": [41, 44, 100, 100, 116, 136, 157, 159, 168, 168, 174, 174, 235, 235, 259, 259, 265, 275, 275, 276, 286, 310, 359, 371, 397, 397, 431, 431, 716, 786, 813, 813, 818, 871, 875, 875]}, "(ζ, ζ, 0)": {"ζ = 0": [0, 0, 0, 83, 112, 113, 128, 154, 155, 168, 172, 208, 215, 246, 246, 251, 252, 279, 292, 295, 299, 316, 372, 378, 380, 412, 437, 438, 747, 784, 795, 801, 809, 844, 883, 888], "ζ = 1/4*": [47, 62, 82, 103, 115, 120, 130, 154, 159, 164, 171, 200, 218, 238, 245, 248, 261, 278, 280, 305, 308, 317, 361, 365, 386, 422, 432, 435, 748, 788, 798, 805, 821, 846, 855, 904], "ζ = 1/2": [81, 83, 111, 112, 130, 138, 143, 146, 158, 160, 175, 177, 225, 227, 242, 255, 265, 265, 285, 296, 323, 338, 342, 342, 404, 419, 430, 430, 749, 799, 802, 808, 815, 848, 851, 907]}, "(0, 0, ζ)": {"ζ = 0": [0, 0, 0, 83, 112, 112, 128, 154, 154, 168, 172, 172, 246, 246, 251, 252, 279, 279, 295, 295, 306, 316, 372, 378, 378, 428, 437, 438, 747, 747, 784, 809, 844, 844, 888, 891], "ζ = 1/2*": [67, 67, 93, 95, 108, 138, 142, 153, 168, 184, 185, 186, 218, 252, 257, 257, 259, 283, 294, 300, 310, 319, 340, 352, 368, 396, 427, 475, 738, 762, 781, 821, 827, 838, 851, 933], "ζ = 1": [41, 44, 100, 100, 116, 136, 157, 159, 168, 168, 174, 174, 235, 235, 259, 259, 265, 275, 275, 276, 286, 310, 359, 371, 397, 397, 431, 431, 716, 786, 813, 813, 818, 871, 875, 875]}}, "density_of_states": {"bin_width_cm-1": 50, "percent_of_modes": [1, 5, 14, 13, 7, 15, 7, 8, 6, 2, 0, 0, 0, 0, 2, 6, 8, 3, 3]}, "mean_frequency_cm-1": 368, "mean_frequency_by_element_cm-1": {"Sm": 138, "Cr": 402, "O": 418}, "debye_temperature_of_the_mean_frequency_K": 707, "widest_gap_cm-1": 241, "branch_groups": [{"branches": 12, "range_cm-1": [0, 208], "kinetic_energy_percent": {"Sm": 44, "O": 41, "Cr": 15}}, {"branches": 16, "range_cm-1": [215, 475], "kinetic_energy_percent": {"O": 80, "Cr": 16}}, {"branches": 8, "range_cm-1": [716, 933], "kinetic_energy_percent": {"O": 79, "Cr": 21}}], "zero_point_energy_meV_per_atom": 68.5, "vibrational_free_energy_meV_per_atom": {"50 K": 68, "100 K": 67, "200 K": 56, "298 K": 39, "600 K": -51, "1000 K": -225}, "vibrational_entropy_J_per_K_mol_atoms": {"50 K": 1.4, "100 K": 5.4, "200 K": 13.9, "298 K": 20.7, "600 K": 35.5, "1000 K": 47.5}, "isochoric_heat_capacity_J_per_K_mol_atoms": {"50 K": 3.2, "100 K": 8.9, "200 K": 15.5, "298 K": 18.8, "600 K": 22.8, "1000 K": 24.1}, "isochoric_specific_heat_at_298_K_J_per_g_K": 0.424, "mean_on_site_force_constant_N_per_m": {"Sm": 206, "Cr": 729, "O": 226}, "rms_displacement_along_one_axis_at_298_K_Å": {"Sm": 0.07, "Cr": 0.069, "O": 0.098}, "rms_displacement_along_one_axis_at_0_K_Å": {"Sm": 0.031, "Cr": 0.037, "O": 0.061}, "rms_displacement_by_axis_at_298_K_Å": {"Sm": {"c": 0.061, "perpendicular to c": 0.074}, "Cr": {"c": 0.058, "perpendicular to c": 0.073}, "O": {"c": 0.084, "perpendicular to c": 0.105}}}, "structure": {"cell": {"a": 7.25, "c": 6.336}, "sites": [["Sm", "4a", 0, 0, 0], ["Cr", "4b", 0, 0, 0.5], ["O", "16g", 0.0052, 0.1799, 0.3291]], "relaxed_in": "r²SCAN+U (U = 1 eV on Cr)", "starting_structure": "a measured one from the Crystallography Open Database"}, "ground_state": {"method": "r²SCAN+U", "program": "our DFT code", "energy_above_hull_meV_per_atom": 0, "magnetic_order_without_4f_moments": "ferromagnetic"}, "notes_on_the_results": {"notes": ["For the interpolation, each force constant, apart from the dipoles' part, which is summed by Ewald's method, is shared among its pair's periodic images, with weights that fall as the seventh power of their distance, and the shares are then adjusted to meet Born and Huang's conditions of rotational invariance and zero stress. That leaves the modes at the superlattice's own wavevectors as they were calculated.", "The zone's boundary is listed only where a wave doubles the cell. The softest mode there has 63% of its kinetic energy on Sm, 19% on O and 18% on Cr, and moves the atoms mostly perpendicular to c.", "The forces are those of its calculated ferromagnetic order at 0 K.", "Its d or f orbitals are ordered, and how its modes split depends on which of their states the search found.", "The dispersion's lines are in the reciprocal axes of the conventional cell, and run from Γ up to the wave that doubles the primitive cell. A point with * is interpolated, which is least sure for the lowest branches, and can make a real mode imaginary, or an imaginary one real. At ζ = 0 the longitudinal modes have their shift for that direction.", "The remaining notes are on the crystal's structure and ground state.", "The crystal's structure is within 0.1 Å of space group I4_1/amd.", "The crystal's relaxation began in space group I4_1/amd with 12 atoms in the primitive cell, and didn't keep that symmetry.", "In our tests on oxides of tetravalent or pentavalent Cr, so narrow a gap in r²SCAN with a U was typically a quarter of HSE06's. So it may be several times too narrow, though the only one that we could set against measurement was too wide."]}, "run_times": {"this_property": ["Our DFT code, r²SCAN+U single point (12 atoms, 360 k-points, spin-polarised): 49 s on 4 vCPUs (AMD EPYC).", "Our DFT code, r²SCAN+U single point, 43 runs (spin-polarised): from 37 s (12 atoms, 360 k-points) to 2.0 min (24 atoms, 180 k-points) on 16 vCPUs (AMD EPYC), summing to 63 min.", "Our DFT code, PBEsol+U single point, 5 runs (12 atoms, spin-polarised): from 6 s (3×3×3 k-mesh, light settings) to 20 s (6×6×6 k-mesh) on 4 vCPUs (AMD EPYC), summing to 59 s.", "Our DFT code, PBEsol+U search for the lowest filling of the orbitals, 2 runs (12 atoms, 3×3×3 k-mesh, spin-polarised, light settings): 9 to 93 s each on 4 vCPUs (AMD EPYC).", "Our DFT code, PBEsol+U relaxation (12 atoms, 5×5×5 k-mesh, spin-polarised, 9 steps): 2.1 min on 4 vCPUs (AMD EPYC).", "Our DFT code, PBEsol+U relaxation (12 atoms, 6×6×6 k-mesh, spin-polarised, 2 steps): 15 s on 16 vCPUs (AMD EPYC).", "Our DFT code, PBEsol+U single point with band energies (12 atoms, 6×6×6 k-mesh, bands at 97 k-points, spin-polarised): 16 s on 16 vCPUs (AMD EPYC).", "Our DFT code, PBEsol+U single point with band energies (12 atoms, 6×6×6 k-mesh, bands at 36 k-points, spin-polarised): 51 s on 4 vCPUs (AMD EPYC).", "Our DFT code, PBEsol+U DFPT permittivity and Born charges with their ground state (12 atoms, 6×6×6 k-mesh, 6×6×6 k-mesh for the field's response in a reduced basis, 10×10×10 k-mesh for the sum of the electric susceptibility, spin-polarised): 2.9 min on 16 vCPUs (AMD EPYC).", "phonopy, phonon spectrum and thermal properties from given force constants (12 atoms): 5 s on 4 vCPUs (AMD EPYC).", "phonopy, phonon spectrum and thermal properties from given force constants (12 atoms): 28 s on 1 vCPU (Intel Xeon).", "phonopy, phonon density of states from given force constants (12 atoms): 11 s on 1 vCPU (Intel Xeon).", "phonopy, phonon dispersion from given force constants (12 atoms): 1 s on 1 vCPU (Intel Xeon).", "Together these used 18 vCPU-hours."]}}